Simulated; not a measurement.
{"formula": "Y12Fe6Al", "space_group": "Im-3", "property": "orbital make-up of the electronic states", "method": {"name": "r²SCAN, with Löwdin's projections of the states", "program": "our DFT code", "known_error": "In our tests on 61 crystals, our DFT code and VASP agreed within 0.05 eV on a centre and 1 point on a share nine times in ten, but another choice of orbitals often changes a share by 10 to 60% of itself, and typically moves a centre by 0.1 eV, or by 0.3 for an early metal's d and 0.7 for a metal's p."}, "notes": ["Our DFT code projects the states on free atoms' orbitals, made orthogonal by Löwdin's method, and our own script averages over energy, so counts and shares are approximate.", "A shell's centre is the mean energy of the middle 80% of its filled states, over all its element's atoms, and its marks are the means around their 10% and 90% points. Its count includes its share of the bonds, so a formally empty shell has one too.", "Energies are from the Fermi level, and states are counted down to −12 eV, or −17 for Y 4d and Al 3p. A shell may have gaps between its marks, so its centre is a mean and needn't be a level. Weight in a distant band can pull a mark far out, and the centre too.", "Densities of states are of both spins, and are converged to about 5%, except beside narrow peaks and in dips. Those at the Fermi level are averaged over about 0.1 eV, so beside a steep edge they take in its tail.", "The rest of the states lies in shells that aren't named, such as most elements' outer s, or in no orbital, as between the atoms. Most metals' empty p shells aren't projected on, so their neighbours' counts and shares take in part of that weight.", "The d shell of Y is wide enough to take in part of the neighbours' states, so its weight in the filled states and at the Fermi level can be too high.", "The remaining notes are on the crystal's structure and ground state.", "r²SCAN puts the magnetic metals Cr, Fe and Co too low in energy beside many of their compounds, so one that has been made can seem unstable, most of all where that element is among its competing phases.", "r²SCAN can give a metal moments that are too large, or that the real one lacks, and can choose the wrong order."], "values": {"filled_shells": {"Y 4d": {"electrons_per_atom": 2.1, "centre_eV": -1.43, "lower_mark_eV": -3.1, "upper_mark_eV": -0.3}, "Fe 3d": {"electrons_per_atom": 6.8, "centre_eV": -2.23, "lower_mark_eV": -3.6, "upper_mark_eV": -0.8}, "Al 3p": {"electrons_per_atom": 2.7, "centre_eV": -1.43, "lower_mark_eV": -3.0, "upper_mark_eV": -0.5}}, "states_at_the_fermi_level_per_eV_per_atom": 0.84, "mean_states_per_eV_per_atom_in_ranges_from_the_fermi_level": {"−1.5 to 0 eV": 1.07, "−0.3 to 0 eV": 0.66, "0 to 0.3 eV": 0.92, "0 to 1.5 eV": 1.12}, "shares_at_the_fermi_level_percent": {"Y 4d": 61, "Fe 3d": 21, "Al 3p": 2, "the rest": 16}, "states_at_the_fermi_level_per_eV_per_atom_of_its_element": {"Y 4d": 0.81, "Fe 3d": 0.56, "Al 3p": 0.35}}, "structure": {"cell": {"a": 9.808}, "sites": [["Y", "24g", 0, 0.1925, 0.2948], ["Fe", "12e", 0.1118, 0, 0.5], ["Al", "2a", 0, 0, 0]], "relaxed_in": "r²SCAN", "starting_structure": "a calculated one from the Alexandria database"}, "ground_state": {"method": "r²SCAN", "program": "our DFT code", "energy_above_hull_meV_per_atom": 85, "magnetic_order": "ferromagnetic"}, "notes_on_the_results": {"notes": ["Within 1.5 eV of the Fermi level the density of states, per eV and atom and averaged over about 0.1 eV, is highest (1.75) at −0.90 eV. It stays above half of that from −1.23 to −0.48 eV. Within 1.5 eV of the Fermi level it is lowest (0.46) at +0.55 eV."]}, "run_times": {"this_property": ["Our DFT code, r²SCAN single point with density of states (19 atoms, 5×5×5 k-mesh, 10×10×10 k-mesh for the density of states, spin-polarised): 85 s on 16 vCPUs (Intel Xeon)."]}}